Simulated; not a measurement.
{"formula": "Tl2Cu3Br8", "space_group": "C2/m", "property": "magnetic ground state among collinear orders", "method": {"name": "r²SCAN+rVV10", "program": "dft", "known_error": "On oxides and halides that come out as metals without a U in our tests, it told rightly whether a magnet has a net moment or is an antiferromagnet in 25 of 44, and gave moments to 32 of 38 that have no magnetic order. Its competing phases and elements may have used any of our builds. Put on one zero, their energies agreed within 0.13 meV per atom in nine of ten, but about one magnetic run in fifty ended in another state."}, "notes": ["The moments are spins alone, and a site's is that within a sphere whose radius is about 0.4 of its atom's shortest bond.", "A label such as Cu1 counts that element's sites, in the structure's order.", "The values with spin–orbit coupling rest on a further run, with no atom moved and the spins started along c. All the others leave it out.", "r²SCAN binds monovalent Cu in halides too weakly against divalent Cu and the metal, by 0.3 to 0.5 eV for each Cu atom in our tests against measurement. So it makes the real CuCl, CuBr and CuI unstable, and halides with less Cu too stable.", "Without a U, r²SCAN+rVV10 can turn an insulating oxide or halide with moments into a metal.", "r²SCAN+rVV10 can give a metal moments that are too large, or that the real one lacks, and can choose the wrong order."], "caution": "Some of these results are doubtful; see the notes after them.", "values": {"magnetic_order": "antiferromagnetic", "kind_of_order_is_decided_in_this_method": false, "net_moment_μB_per_formula_unit": 0.0, "site_moments_μB": {"Cu1": [0.19, -0.19], "Cu2": [0.36, -0.36], "Br2": [0.1, -0.1], "Br3": [0.07, -0.07, 0.03, -0.03]}, "with_spin_orbit": {"sizes_of_spin_moments_μB": {"Cu": {"from": 0.1, "to": 0.34}}}, "without_it_on_the_same_k_points": {"sizes_of_spin_moments_μB": {"Cu": {"from": 0.15, "to": 0.36}}}, "list_of_orders": [{"order": "the ground state's order (spins opposed in none of the Cu2–Cu2 pairs at 2.94 Å, half of the Cu1–Cu2 pairs at 4.17 Å, none of the Cu2–Cu2 pairs at 5.39 Å and half of the Cu1–Cu2 pairs at 7.29 Å)", "energy_meV_per_magnetic_atom": -2.3}, {"order": "spins opposed in none of the Cu2–Cu2 pairs at 2.94 Å, all of the Cu1–Cu2 pairs at 4.17 Å, none of the Cu2–Cu2 pairs at 5.39 Å and all of the Cu1–Cu2 pairs at 7.29 Å", "energy_meV_per_magnetic_atom": 0}, {"order": "spins opposed in none of the Cu2–Cu2 pairs at 2.94 Å, all of the Cu1–Cu2 pairs at 4.17 Å, none of the Cu2–Cu2 pairs at 5.39 Å and none of the Cu1–Cu2 pairs at 7.29 Å", "energy_meV_per_magnetic_atom": 0.9}, {"order": "spins opposed in all of the Cu2–Cu2 pairs at 2.94 Å, all of the Cu1–Cu2 pairs at 4.17 Å, none of the Cu2–Cu2 pairs at 5.39 Å and half of the Cu1–Cu2 pairs at 7.29 Å", "energy_meV_per_magnetic_atom": 9.1}]}, "structure": {"cell": {"a": 15.024, "b": 8.321, "c": 6.367, "beta": 109.45}, "sites": [["Tl", "4i", 0.2556, 0, 0.5886], ["Cu", "2a", 0, 0, 0], ["Cu", "4h", 0, 0.322, 0.5], ["Br", "4i", 0.1293, 0, 0.8631], ["Br", "4i", 0.3826, 0, 0.242], ["Br", "8j", 0.0878, 0.228, 0.2787]], "relaxed_in": "r²SCAN+rVV10", "starting_structure": "a calculated one from the Alexandria database"}, "ground_state": {"method": "r²SCAN+rVV10", "program": "dft", "energy_above_hull_meV_per_atom": 92}, "notes_on_the_results": {"notes": ["By their coarse meshes of k-points, the list's energies can be several meV off.", "The magnetic order is undecided, since the lowest states are too close to rank with confidence. One of them has a net moment of 1.0 μB per formula unit, and the values are for another. Spins are parallel out to 2.96 Å, and opposed in half of the Cu1–Cu2 pairs at 4.16 Å and in none of the Cu2–Cu2 pairs at 5.36 Å.", "This is the lowest state found from 12 collinear starts. The list's distances and energies, per Cu, are from rougher runs with fewer k-points, on the structure relaxed from parallel spins. With the two compared states relaxed and with the full k-points, this state lies 2.2 meV per Cu below the state that parallel spins led to. Some spins of a parallel start turned over by themselves, so there is no relaxed parallel state to compare with. The list leaves out further states, from +11.1 up."]}}